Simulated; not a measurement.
{"formula": "Cs7Cu6F19", "space_group": "P2_1/c", "property": "relaxed structure and formation energy", "method": {"name": "r²SCAN", "program": "dft", "known_error": "On oxides and halides in our tests, it missed measured formation enthalpies by 0.07 eV per atom and volumes by 1% on average. Its competing phases and elements may have used any of our builds. Put on one zero, their energies agreed within 0.13 meV per atom in nine of ten, but about one magnetic run in fifty ended in another state."}, "notes": ["The hull is built from a list of measured and predicted phases of these elements, in the same method. Most of those were relaxed by a learned potential and then loosely by DFT, which in a few left the potential's cell as it was.", "In our tests the cohesive energies of 22 transition metals missed by 0.4 eV per atom on average, and a compound carries its elements' errors in proportion.", "A label such as Cs1 counts that element's sites, in the structure's order.", "The formation energy is relative to bcc Cs, fcc Cu and F₂ molecules.", "Our list of phases has no other structure of this formula, so none was compared.", "r²SCAN can choose the wrong magnetic order, or give one to a crystal that really has none."], "caution": "Some of these results are doubtful; see the notes after them.", "structure": {"cell": {"a": 11.447, "b": 6.272, "c": 15.919, "beta": 97.46}, "sites": [["Cs", "2a", 0, 0, 0], ["Cs", "4e", 0.0942, 0.0083, 0.7069], ["Cs", "4e", 0.341, -0.0033, 0.9354], ["Cs", "4e", 0.4457, 0.0066, 0.6527], ["Cu", "4e", 0.1711, 0.0026, 0.4869], ["Cu", "4e", 0.2276, 0.5012, 0.8223], ["Cu", "4e", 0.2694, 0.5031, 0.6542], ["F", "2c", 0, 0, 0.5], ["F", "4e", 0.1182, 0.4982, 0.6908], ["F", "4e", 0.1376, 0.1922, 0.3901], ["F", "4e", 0.1414, 0.7242, 0.8634], ["F", "4e", 0.208, 0.7099, 0.0686], ["F", "4e", 0.2248, 0.2224, 0.0752], ["F", "4e", 0.3127, 0.2238, 0.2821], ["F", "4e", 0.3135, 0.6947, 0.7538], ["F", "4e", 0.3306, 0.5041, 0.9576], ["F", "4e", 0.4232, 0.5092, 0.6267]], "relaxed_in": "r²SCAN", "before_relaxation": {"source": "a measured one from the Crystallography Open Database", "space_group": "P2_1/c", "cell": {"a": 11.76, "b": 6.229, "c": 15.593, "beta": 99.05}, "sites": [["Cs", "2a", 0, 0, 0], ["Cs", "4e", 0.0931, 0.0105, 0.7089], ["Cs", "4e", 0.3438, 0.0004, 0.9303], ["Cs", "4e", 0.4476, 0.0111, 0.6539], ["Cu", "4e", 0.171, 0.0083, 0.4876], ["Cu", "4e", 0.2301, 0.5025, 0.8227], ["Cu", "4e", 0.2723, 0.5116, 0.653], ["F", "2c", 0, 0, 0.5], ["F", "4e", 0.1261, 0.5049, 0.6964], ["F", "4e", 0.1373, 0.2067, 0.3839], ["F", "4e", 0.141, 0.714, 0.8773], ["F", "4e", 0.2159, 0.73, 0.0683], ["F", "4e", 0.2179, 0.247, 0.0718], ["F", "4e", 0.3136, 0.207, 0.2689], ["F", "4e", 0.316, 0.7241, 0.7595], ["F", "4e", 0.3322, 0.5024, 0.9481], ["F", "4e", 0.4209, 0.5082, 0.6245]]}}, "values": {"formation_energy_eV_per_atom": -2.393, "energy_above_hull_meV_per_atom": 1, "cohesive_energy_eV_per_atom": 3.79, "band_gap_eV": 1.47, "gap_is_direct": false, "least_direct_gap_eV": 1.5, "density_g_per_cm3": 4.9, "volume_Å3_per_atom": 17.71, "magnetic_order": "antiferromagnetic", "kind_of_order_is_decided_in_this_method": true, "net_moment_μB_per_formula_unit": 0.0, "dimensions_of_bonding": 3, "is_polar": false, "nearest_neighbours_Å": {"Cu–F": 1.87, "Cs–F": 2.96}, "neighbours": {"Cs1 and Cs2": "12 F at 3.03 to 3.45 Å", "Cs3": "10 F at 2.96 to 3.44 Å", "Cs4": "11 F at 3.06 to 3.64 Å", "Cu1, Cu2 and Cu3": "6 F (4 at 1.87 to 2.00 and 2 at 2.26 to 2.48 Å) [CuF₆ octahedron, uneven bonds, angles 72 to 106°]", "F1": "2 Cu at 2.00 Å (180° apart) and 4 Cs (2 at 3.14 and 2 at 3.33 Å)", "F2, F4, F7 and F9": "2 Cu (1 at 1.87 to 1.94 and 1 at 2.30 to 2.48 Å) (78 to 82° apart) and 4 Cs at 2.96 to 3.35 Å", "F3 and F8": "2 Cu at 1.94 to 2.00 Å (89 to 90° apart) and 4 Cs at 3.05 to 3.45 Å", "F5 and F6": "2 Cu (1 at 1.87 to 1.92 and 1 at 2.26 to 2.31 Å) (171 to 178° apart) and 4 Cs at 3.03 to 3.30 Å", "F10": "1 Cu at 1.87 Å and 5 Cs (4 at 2.99 to 3.19 and 1 at 3.64 Å)"}, "shortest_distances_of_other_pairs_Å": {"Cu–Cu": 2.78, "Cs–Cu": 3.65, "Cs–Cs": 3.94}, "lowest_mixture_of_other_formulas": [{"formula": "CsCuF3", "space_group": "I4/mcm", "share_of_atoms": 0.781, "formation_energy_eV_per_atom": -2.352, "structure_is_by_analogy": true}, {"formula": "Cs2CuF4", "space_group": "Cmce", "share_of_atoms": 0.219, "formation_energy_eV_per_atom": -2.546, "structure_is_by_analogy": true}], "energy_above_that_mixture_meV_per_atom": 1}, "measured": ["Measured at an unlisted temperature: a = 11.760 Å, b = 6.229 Å, c = 15.593 Å and β = 99.05° (Kaiser and Babel, Zeitschrift für anorganische und allgemeine Chemie 628, 222, 2002; COD 1536334). The relaxed volume is 0.5% larger. In the measured cell, the relaxed fractional coordinates put every atom within 0.24 Å of its measured place.", "Measured: volume 17.63 Å³/atom (diffraction)."], "notes_on_the_results": {"notes": ["DFT reaches this structure both by itself and after a learned potential has taken the relaxation's first steps. No distortion of lower symmetry was looked for, except any that an order of spins or orbitals brings, so the crystal may be unstable against one.", "Through its 6 F, Cu1 shares a face with 1 Cu, and corners with 3 Cu (Cu–F–Cu 171 to 180°). Through its 6 F, Cu2 shares faces with 2 Cu. Through its 6 F, Cu3 shares a face with 1 Cu, and corners with 2 Cu (Cu–F–Cu 171 to 178°). That count leaves out Cs.", "The relaxed crystal is itself among the listed phases, one from the Materials Project, and the Materials Project or the COD lists a sample in its space group.", "The band gap is indirect, from Γ to the zone-boundary point k = (0, 0.5, 0). The least direct gap lies at the zone-boundary point k = (0.5, 0, 0). Here k is in the reciprocal axes of the conventional cell.", "Without a U, the gap in r²SCAN of a compound with moments on an open d shell can be several times too narrow."]}, "run_times": {"relaxation_and_ground_state": ["The learned potential PET-MAD, first guess at the structure, which DFT may not use (64 atoms): 19 s on 4 vCPUs (AMD EPYC).", "r²SCAN single point, 67 runs: from 12 s (64 atoms, 8 k-points, light settings) to 3.4 min (64 atoms, 36 k-points, spin-polarised) on 16 vCPUs, summing to 38 min.", "r²SCAN relaxation, 2 runs (64 atoms, spin-polarised, 6 steps): 37 s (8 k-points) and 55 s (12 k-points) on 16 vCPUs (AMD EPYC).", "r²SCAN single point with band energies, 2 runs (64 atoms, 36 k-points, spin-polarised): 3.0 min (bands at 25 k-points) and 3.2 min (bands at 33 k-points) on 16 vCPUs.", "Together these used 12 vCPU-hours."]}}